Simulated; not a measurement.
{"formula": "Fe2Pd6Zn", "space_group": "Fmmm", "property": "magnetocrystalline anisotropy and orbital moments", "method": {"name": "r²SCAN with spin–orbit coupling, in the projected form, by second variation, summed by tetrahedra", "program": "dft", "known_error": "On 20 ferromagnetic metals in our tests, given their measured structures and orders, it had the measured easy direction for 16 and the anisotropy constant within a factor of two for 10, but another order can reverse its sign. r²SCAN has no unique form for spins that can tilt. On 60 random magnets with small cells, in the DFT code but with smearing, older PAW data and coarser k-meshes, the spin–orbit part in its multicollinear form, which we trust less, differed from the projected form's by a median of 21%, and had the other sign for 6. In the projected form, second variation came within 10% of self-consistent runs for 56 of the 58 of those that had both."}, "notes": ["The anisotropy is for 0 K, and includes the dipolar energy. We haven't tested the orbital moments against measurements.", "An element's sites are numbered as they come in the structure.", "The remaining notes are on the crystal's structure and ground state.", "r²SCAN puts the magnetic metals Cr, Fe and Co too low in energy beside many of their compounds, so one that has been made can seem unstable, most of all where that element is among its competing phases.", "r²SCAN can give a metal moments that are too large, or that the real one lacks, and can choose the wrong order."], "structure": {"cell": {"a": 4.086, "b": 10.292, "c": 12.25}, "sites": [["Fe", "8i", 0, 0, 0.3356], ["Pd", "8h", 0, 0.3438, 0], ["Pd", "16m", 0, 0.1534, 0.168], ["Zn", "4a", 0, 0, 0]], "relaxed_in": "r²SCAN", "starting_structure": "a calculated one from the Alexandria database"}, "values": {"anisotropy_constant_MJ_per_m3": 0.47, "anisotropy_energy_meV_per_magnetic_atom": 0.19, "easy_axis": "a", "hard_axis": "c", "direction_is_clear_of_the_k_point_error": true, "orbital_moments_μB": {"spins along a": {"Fe": 0.04, "Pd2": 0.027}, "spins along b": {"Fe": 0.052, "Pd2": 0.027}}}, "ground_state": {"method": "r²SCAN", "program": "dft", "energy_above_hull_meV_per_atom": 16, "magnetic_order": "antiferromagnetic"}, "notes_on_the_results": {"notes": ["In the calculated order, spins are parallel out to 2.93 Å, and opposed in all of the Fe–Fe pairs at 4.03 Å and in none at 4.09 Å. The real crystal's pattern can be another.", "Spin–orbit coupling is added to the collinear state by second variation. In r²SCAN the spin moments within atomic spheres are Fe ±3.47, Pd2 ±0.24 μB.", "The easiest direction is a. Spins along b cost 0.191 meV per magnetic atom more, and along c, the hardest, 0.294. The barrier between the first two is K = 0.47 MJ/m³, to within about 0.02 from the k-points and how they are summed.", "In meV per magnetic atom, the energy along b less that along a is made of +0.147 from spin–orbit coupling in second variation with smearing, +0.003 from removing the smearing and +0.041 from the dipolar fields between the atoms (without a sample's shape). Half the change in each element's spin–orbit energy is Fe −0.133, Pd +0.275, Zn +0.003. That splits what two elements cause together equally between them, and would add up to the first part if second order were exact.", "Orbital moments are means over a site's atoms, projected on orthogonalised (Löwdin) atomic orbitals, in second variation, and positive where parallel to the atom's spin.", "The dipolar part is summed over the spin density of the run without spin–orbit coupling. It leaves out each atom's field on itself, taking an atom to be all the points that lie nearest to it.", "In its projected form, r²SCAN sees the spin density only along the direction that is being tested, so a tilt of the spins away from that direction has no exchange field.", "The finest k-mesh has 1,440 points. The directions' energies are summed on it by tetrahedra, which have no smearing but converge more slowly with the k-mesh. The density, the spin and orbital moments and the elements' shares have a Gaussian smearing of 0.1 eV. The PAW data and the cutoff, of 561 eV, are the defaults of the DFT code."]}, "run_times": {"this_property": ["r²SCAN single point (18 atoms, 180 k-points, spin-polarised): 29 s on 8 vCPUs (Intel Xeon).", "NumPy and SciPy, dipolar sum over the spin density: 8 s on 8 vCPUs (Intel Xeon).", "r²SCAN single point with force-theorem magnetic anisotropy, continued from the converged state (18 atoms, 180 k-points, 1,440-point k-mesh for the non-self-consistent bands, spin-polarised): 5.6 min on 8 vCPUs (Intel Xeon).", "Together these used 50 vCPU-minutes."]}}